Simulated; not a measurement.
{"formula": "Li2HfTiPt2In2", "space_group": "P-4m2", "property": "relaxed structure and formation energy", "method": {"name": "r²SCAN", "program": "dft", "known_error": "On alloys and other crystals with few anions or none in our tests, it missed measured formation enthalpies by 0.05 eV per atom and volumes by 1.5% on average. Its competing phases and elements may have used any of our builds. Put on one zero, their energies agreed within 0.13 meV per atom in nine of ten, but about one magnetic run in fifty ended in another state."}, "notes": ["A learned potential took the relaxation's first steps, and DFT finished it. No distortion of lower symmetry was looked for, except any that an order of spins or orbitals brings, so the crystal may be unstable against one.", "The values with spin–orbit coupling rest on a further run, with no atom moved. All the others leave it out.", "The hull is built from a list of measured and predicted phases of these elements, in the same method. Most of those were relaxed by a learned potential and then loosely by DFT, which in a few left the potential's cell as it was.", "In our tests the cohesive energies of 22 transition metals missed by 0.4 eV per atom on average, and a compound carries its elements' errors in proportion.", "A label such as In1 counts that element's sites, in the structure's order.", "Our list of phases has no other structure of this formula, so none was compared.", "In an intermetallic compound, boride, carbide or silicide of a transition metal, the gap in r²SCAN can be too wide as well as too narrow."], "values": {"formation_energy_eV_per_atom": -0.785, "energy_above_hull_meV_per_atom": 3, "cohesive_energy_eV_per_atom": 4.58, "band_gap_eV": 1.12, "gap_is_direct": false, "least_direct_gap_eV": 1.32, "density_g_per_cm3": 10.88, "volume_Å3_per_atom": 16.41, "magnetic_order": "none", "formation_energy_with_spin_orbit_eV_per_atom": -0.786, "band_gap_with_spin_orbit_eV": 1.05, "least_direct_gap_with_spin_orbit_eV": 1.26, "dimensions_of_bonding": 3, "is_polar": false, "nearest_neighbours_Å": {"Li–In": 2.72, "Li–Ti": 2.72, "Pt–In": 2.76, "Ti–Pt": 2.76, "Hf–Pt": 2.79}, "neighbours": {"Li": "2 Ti at 2.72 Å, 4 In (2 at 2.72 and 2 at 2.83 Å), 2 Hf at 2.83 Å and 5 Pt (1 at 3.08 and 4 at 3.20 Å)", "Hf": "4 Pt at 2.79 Å, 4 Li at 2.83 Å and 6 In at 3.20 Å", "Ti": "4 Li at 2.72 Å, 4 Pt at 2.76 Å and 6 In at 3.20 Å", "Pt": "2 Ti at 2.76 Å, 4 In (2 at 2.76 and 2 at 2.79 Å), 2 Hf at 2.79 Å and 5 Li (1 at 3.08 and 4 at 3.20 Å)", "In1": "4 Pt at 2.79 Å, 4 Li at 2.83 Å, 4 Hf at 3.20 Å and 2 Ti at 3.20 Å", "In2": "4 Li at 2.72 Å, 4 Pt at 2.76 Å, 4 Ti at 3.20 Å and 2 Hf at 3.20 Å"}, "lowest_mixture_of_other_formulas": [{"formula": "LiHfPtIn", "space_group": "F-43m", "share_of_atoms": 0.5, "formation_energy_eV_per_atom": -0.825, "structure_is_from": "our own calculations"}, {"formula": "LiTiPtIn", "space_group": "F-43m", "share_of_atoms": 0.5, "formation_energy_eV_per_atom": -0.751, "structure_is_from": "OQMD"}], "energy_above_that_mixture_meV_per_atom": 3}, "structure": {"cell": {"a": 4.526, "c": 6.409}, "sites": [["Li", "2g", 0, 0.5, 0.2641], ["Hf", "1a", 0, 0, 0], ["Ti", "1c", 0.5, 0.5, 0.5], ["Pt", "2g", 0, 0.5, 0.7453], ["In", "1b", 0.5, 0.5, 0], ["In", "1d", 0, 0, 0.5]], "relaxed_in": "r²SCAN", "before_relaxation": {"source": "a calculated one from the Open Quantum Materials Database", "space_group": "P-4m2", "cell": {"a": 4.545, "c": 6.436}, "sites": [["Li", "2g", 0, 0.5, 0.2641], ["Hf", "1a", 0, 0, 0], ["Ti", "1c", 0.5, 0.5, 0.5], ["Pt", "2g", 0, 0.5, 0.7461], ["In", "1b", 0.5, 0.5, 0], ["In", "1d", 0, 0, 0.5]]}}, "notes_on_the_results": {"notes": ["The formation energy is relative to bcc Li, hcp Hf, ω-Ti (lower in r²SCAN than its usual form), fcc Pt and tetragonal In.", "No moments survive from a start with parallel spins.", "The band gap is indirect, from a point near k = (0.3, 0, 0) to M. The least direct gap lies at Γ. Here k is in the reciprocal axes of the conventional cell."]}, "run_times": {"relaxation_and_ground_state": ["The learned potential PET-MAD, first guess at the structure, which DFT may not use (8 atoms): 10 s on 4 vCPUs (AMD EPYC).", "r²SCAN single point, 3 runs (8 atoms): from 9 s (75 k-points) to 16 s (256 k-points) on 4 vCPUs (Intel Xeon), summing to 41 s.", "r²SCAN relaxation (8 atoms, 64 k-points, 5 steps): 18 s on 4 vCPUs (Intel Xeon).", "r²SCAN single point with band energies, 4 runs (8 atoms, 64 k-points): from 10 s (bands at 4 k-points) to 20 s (bands at 67 k-points) on 4 vCPUs (Intel Xeon), summing to 56 s.", "r²SCAN+SOC single point with band energies (8 atoms, 75 k-points, bands at 12 k-points): 27 s on 4 vCPUs (Intel Xeon).", "Together these used 10 vCPU-minutes."]}}